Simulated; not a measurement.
{"formula": "Tl2Sr2USe6", "space_group": "C2/m", "property": "electric field gradients and quadrupole couplings", "method": {"name": "r²SCAN+rVV10", "program": "dft", "known_error": "In our tests on 74 crystals, 83 quadrupole couplings of various elements lay typically 10% from the measured ones, and within 25% four times in five, though small ones can be far off."}, "notes": ["The gradients are for atoms at rest. Vzz is the tensor's principal value of largest size. A coupling is the size of eQVzz/h, for the isotope's tabulated quadrupole moment Q (Stone, IAEA, INDC(NDS)-0833, 2021). A site's number counts its element's sites in the structure's order. The gradients are calculated with harder PAW data than usual, which can change the gradients at elements other than U by about a tenth.", "Spin–orbit coupling is left out, which can move the gradients at and beside Tl and U. In our tests it moved some heavy elements' by next to nothing, and Bi's in Bi₂Se₃ by over half.", "The remaining notes are on the crystal's structure and ground state.", "Without spin–orbit coupling, a narrow gap in r²SCAN+rVV10 of a compound of Sb, Te, Hg or Tl can be too wide as well as too narrow.", "With spin–orbit coupling a gap in r²SCAN+rVV10 is usually too narrow, so it needn't be nearer the real one than the gap without."], "caution": "Some of these results are doubtful; see the notes after them.", "values": {"sites": {"Tl": {"Vzz_1e21_V_per_m2": -4.44, "asymmetry": 0.09}, "Sr": {"Vzz_1e21_V_per_m2": 2.46, "asymmetry": 0.05, "isotope": "87Sr", "quadrupole_coupling_size_MHz": 18.1, "highest_NQR_line_MHz": 3.02}, "U": {"Vzz_1e21_V_per_m2": 2.78, "asymmetry": 0.55, "Vzz_axis": "at 48° to its shortest bond (to Se)"}, "Se1": {"Vzz_1e21_V_per_m2": -3.94, "asymmetry": 0.52}, "Se2": {"Vzz_1e21_V_per_m2": -5.13, "asymmetry": 0.93}}}, "structure": {"cell": {"a": 7.551, "b": 12.85, "c": 7.804, "beta": 109.34}, "sites": [["Tl", "4g", 0, 0.173, 0], ["Sr", "4h", 0, 0.3344, 0.5], ["U", "2c", 0, 0, 0.5], ["Se", "4i", 0.2159, 0, 0.2821], ["Se", "8j", 0.2205, 0.1472, 0.7125]], "relaxed_in": "r²SCAN+rVV10", "starting_structure": "a calculated one from the Alexandria database"}, "ground_state": {"method": "r²SCAN+rVV10", "program": "dft", "energy_above_hull_meV_per_atom": 79, "magnetic_order": "none"}, "notes_on_the_results": {"notes": ["Where the asymmetry is near 1, Vzz's sign and axis say little."]}, "run_times": {"this_property": ["r²SCAN+rVV10 single point with electric field gradients (11 atoms, 5×5×5 k-mesh, 800 eV cutoff): 75 s on 16 vCPUs (Intel Xeon)."]}}